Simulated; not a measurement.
{"title": "Electromigration barriers: the Sc vacancy on ScSi(010)", "crystal": {"formula": "ScSi", "structure": "CrB type", "space group": "Cmcm (63)", "r²SCAN conventional cell's edges in Å, and its angles": [3.992, 9.892, 3.663, 90.0, 90.0, 90.0]}, "face": "An ideal cut, bare and relaxed, with no search for a reconstruction or segregation. It has Sc and Si outermost. Of this plane's 4 ideal cuts it's the lowest in r²SCAN, at the exact composition. Of the 5 densest lattice planes that were compared, this has the lowest r²SCAN surface energy, as the mean of a cut's two sides. Those cuts are all between whole layers. A face with only part of its top layer wasn't among them, and can be lower.", "method": "Plane-wave PAW DFT, in a periodic slab of 64 atoms, 7.5 Å thick, with its lowest layers held, about 15 Å of vacuum and a dipole correction, at the perfect crystal's lattice at 0 K, with no spin–orbit coupling or zero-point energy. The learned potential PET-MAD proposed the starting structures, and gives none of the values. Structures and vibrations are r²SCAN's, without spin, with 0.25 eV of Gaussian smearing and k-points about 0.21 Å⁻¹ apart. Energies are single points on an interpolated mesh that is twice as fine, extrapolated from 0.15 eV of smearing to none, each with a search for lower electronic and magnetic states at 0.29 Å⁻¹. PBEsol and RPBE take those structures, scaled to their own volumes of the crystal. The smooth cutoff's middle is 360 eV in r²SCAN and 360 eV in the others.", "lab_check": "This method missed its lab check. The main method differed from 11 measured barriers of a metal's own adatom, on faces of Al, Cu, Ir, Rh and W, by 22% on average (9 too high), and gave no value for 1 more. Our limit for passing is 20%. Vacancies, formation energies and compounds' faces are unchecked.", "our_tests": "In r²SCAN, on pure metals, larger slabs moved 47 defects' easiest barriers on average by 5% of their mean size (0.29 eV at most, and 8 by over 10%), their formation energies by 10% (0.22 eV, and 22), and 39 activation energies by 4% (0.28 eV, and 7). Denser k-points moved barriers and activation energies by under 1% on average, and δD's prefactor by up to twofold. Compounds' faces weren't tested so. A search can miss a lower form or route. ", "about": "As this defect travels it carries 1 Sc atom the other way. A migration barrier is the highest saddle of the lowest route found on which the defect advances without end, over the lowest form that has the same atoms, which needn't lie on that route. How much it carries depends on its number too, so the activation energy adds its formation energy, with atoms taken from or given to the bulk. That is an effective energy at 300 °C, with the chemical potentials that the bulk's single defects set at the exact composition. δD is its number per area in equilibrium, with its vibrations' entropy, times its diffusion coefficient and an atom's volume, on a terrace with no steps or thermal expansion. Neither δD nor the activation energy is given where it forms for under 0.15 eV in this slab, since a face with so cheap a defect wouldn't stay as it was cut. Rates are from classical harmonic transition-state theory, with the forms in equilibrium with each other, and are poor for barriers under about 0.15 eV. All methods use r²SCAN's vibrations of all the free atoms, in which any mode under 0.7 THz counts as that, but for a saddle's unstable one. Diffusion is that of a walk on the listed hops. A hop with no prefactor of its own takes that of r²SCAN's limiting one, and a form with no vibrations of its own takes the entropy of r²SCAN's lowest. The walk's count of parallel paths can be threefold off. The temperatures stand for a working chip, an accelerated test and the hottest step in making its wiring, at zero pressure. The current's force isn't calculated here. Lengths are in Å, volumes in Å³, charges in e and moments in μB. Bader charges are rough, and are left out where the program found their basins unstable.", "search": {"about": "The potential tried hops of near atoms of either element into an empty site, and of two in a chain where one alone fell back. The defect had to stay within about 5 Å across, with at most three further misplaced atoms or empty sites, and no deeper than 1.6 Å. It sought no saddle over 7 eV. r²SCAN screened the likely hops by single points, and refined the lowest routes by climbing-image elastic bands.", "on the potential": {"forms": 6, "elastic bands": 22}, "in r²SCAN": {"single points": 3, "relaxations": 1, "elastic bands": 2}}, "supercell": [[7.3267, -7.9832, 0.0], [7.3267, 7.9832, 0.0], [0.0, 0.0, 23.0]], "top layers of the clean face, in r²SCAN": {"Si": {"mean Bader charge": -1.4}, "Sc": {"mean Bader charge": 1.45}}, "forms, with energies over each method's lowest": [{"form": 1, "energy, eV": {"r²SCAN": 0.0, "PBEsol": 0.0, "RPBE": 0.0}, "in r²SCAN": {"parts": [{"part": "Sc vacancy", "site's depth under the top": 0.0, "neighbours": {"Si": "4 at 2.72, 2 at 2.82", "Sc": "2 at 3.17"}, "neighbours in the perfect cell": {"Si": "4 at 2.74, 2 at 2.86", "Sc": "2 at 3.20"}, "neighbours' mean Bader charges": {"Si": -1.19, "Sc": 1.48}}], "structure": {"elements, in order": "Si8Sc8Si24Sc23", "positions": [[0.9158, 0.0, 7.0763], [4.5792, -3.9916, 7.0763], [4.5792, 0.0, 7.0763], [4.5792, 3.9916, 7.0763], [8.2426, -3.9916, 7.0763], [8.2426, 0.0, 7.0763], [8.2426, 3.9916, 7.0763], [11.9059, 0.0, 7.0763], [2.7475, 1.9958, 6.5], [6.4109, -1.9958, 6.5], [6.4109, 1.9958, 6.5], [6.4109, 5.9874, 6.5], [10.0742, -1.9958, 6.5], [10.0742, 1.9958, 6.5], [2.7475, -1.9958, 6.5], [6.4109, -5.9874, 6.5], [2.7468, 0.0, 8.6647], [8.2422, -5.9992, 12.042], [2.7515, 1.9592, 13.5935], [6.4133, -3.9937, 8.6507], [4.572, -2.0095, 11.9882], [6.4095, -1.9989, 13.621], [6.4077, 0.0, 8.6514], [4.572, 2.0087, 11.9881], [6.4094, 1.9982, 13.6209], [6.4133, 3.9937, 8.6508], [11.9123, -2.0094, 11.9882], [6.406, 6.0237, 13.5931], [10.0718, -3.9937, 8.6508], [8.2421, -1.9917, 11.9761], [10.0747, -1.9988, 13.6211], [10.0773, 0.0, 8.6514], [8.2421, 1.991, 11.976], [10.0749, 1.9983, 13.6209], [10.0718, 3.9938, 8.6508], [8.2422, 5.9988, 12.0418], [2.7514, -1.9598, 13.5932], [13.7383, 0.0001, 8.6647], [11.9123, 2.009, 11.9882], [6.4061, -6.024, 13.5932], [8.2425, -5.9903, 9.2301], [2.7463, -0.0003, 11.4598], [4.5765, -1.9944, 9.2061], [6.4219, -3.9926, 11.4054], [4.5788, -3.9918, 14.0233], [4.5766, 1.9944, 9.2061], [6.4135, -0.0004, 11.4148], [4.582, -0.0005, 14.0499], [11.9084, -1.9944, 9.2061], [6.4218, 3.9921, 11.4054], [4.5789, 3.9912, 14.0231], [8.2425, -1.9915, 9.2034], [10.0626, -3.9927, 11.4055], [8.2422, -3.9718, 14.0329], [8.2425, 1.9915, 9.2034], [10.0709, -0.0003, 11.4148], [8.2423, -0.0004, 14.0295], [8.2425, 5.9904, 9.2301], [10.0623, 3.9922, 11.4055], [8.2418, 3.9712, 14.0326], [11.9084, 1.9945, 9.2061], [13.738, -0.0001, 11.4596], [11.9022, -0.0002, 14.0498]]}}}], "hops, with energies likewise": [{"hop": 1, "from form": 1, "to form": 1, "moves": ["Sc goes 3.67 Å, from Sc's site to Sc's site"], "saddle, eV": {"r²SCAN": 2.98, "PBEsol": 3.01, "RPBE": 2.79}, "r²SCAN Vineyard prefactor from form 1, THz": 25.0}, {"hop": 2, "from form": 1, "to form": 1, "moves": ["Sc goes 4.03 Å, from Sc's site to Sc's site"], "saddle, eV": {"r²SCAN": 3.15, "PBEsol": 3.19, "RPBE": 2.97}, "r²SCAN Vineyard prefactor from form 1, THz": 21.0}], "directions": {"along [001]": {"the hops in one period of r²SCAN's route, each in some orientation and sense": [1], "limiting hop": {"r²SCAN": 1, "PBEsol": 1, "RPBE": 1}, "migration barrier, eV": {"r²SCAN": 2.98, "PBEsol": 3.01, "RPBE": 2.79, "spread": "0.22 eV, or 8% of their mean size"}, "activation energy, with its formation, eV": {"r²SCAN": 3.59, "PBEsol": 3.73, "RPBE": 3.32, "spread": "0.41 eV, or 12% of their mean size"}, "rates": {"r²SCAN unstable mode, i THz": 3.7, "r²SCAN Vineyard prefactor from form 1, in the fixed cell, THz": 25.0, "log10 of the passages over one such saddle each way, per second, over the number of defects in the lowest form": {"100 °C": {"r²SCAN": -26.9, "PBEsol": -27.3, "RPBE": -24.3, "spread": 3.0}, "300 °C": {"r²SCAN": -12.8, "PBEsol": -13.1, "RPBE": -11.1, "spread": 2.0}, "400 °C": {"r²SCAN": -8.9, "PBEsol": -9.2, "RPBE": -7.5, "spread": 1.7}}}, "log10 of the defect's own diffusion coefficient at 300 °C, in cm²/s": {"r²SCAN": -27.7, "PBEsol": -28.0, "RPBE": -26.0}, "log10 of δD, in cm³/s": {"100 °C": {"r²SCAN": -57.6, "PBEsol": -59.5, "RPBE": -53.9, "spread": 5.6}, "300 °C": {"r²SCAN": -40.7, "PBEsol": -41.9, "RPBE": -38.2, "spread": 3.7}, "400 °C": {"r²SCAN": -36.0, "PBEsol": -37.0, "RPBE": -33.9, "spread": 3.1}}, "limiting saddle, in r²SCAN": {"moving atoms": [{"element": "Sc", "off the straight line": 0.85, "neighbours": {"Si": "2 at 2.53", "Sc": "1 at 3.41"}, "Bader charge": 1.14, "moment": 0.65}], "structure": {"elements, in order": "Si8Sc8Si24Sc23", "positions": [[0.9158, 0.0, 7.0763], [4.5792, -3.9916, 7.0763], [4.5792, 0.0, 7.0763], [4.5792, 3.9916, 7.0763], [8.2426, -3.9916, 7.0763], [8.2426, 0.0, 7.0763], [8.2426, 3.9916, 7.0763], [11.9059, 0.0, 7.0763], [2.7475, 1.9958, 6.5], [6.4109, -1.9958, 6.5], [6.4109, 1.9958, 6.5], [6.4109, 5.9874, 6.5], [10.0742, -1.9958, 6.5], [10.0742, 1.9958, 6.5], [2.7475, -1.9958, 6.5], [6.4109, -5.9874, 6.5], [2.7475, 0.0, 8.6746], [8.2165, -5.9716, 11.9801], [2.7474, 2.0886, 13.4794], [6.4108, -3.9916, 8.6457], [4.6049, -2.0115, 11.9801], [6.3875, -1.951, 13.6017], [6.4079, 0.0, 8.6586], [4.605, 2.0116, 11.9801], [6.3875, 1.9511, 13.6016], [6.4108, 3.9916, 8.6457], [11.9127, -1.995, 11.9894], [6.4339, 6.0322, 13.6017], [10.0742, -3.9912, 8.6514], [8.2354, -1.9949, 11.9895], [10.0741, -1.986, 13.6225], [10.0742, 0.0, 8.6515], [8.2354, 1.995, 11.9894], [10.0741, 1.9861, 13.6224], [10.0742, 3.9912, 8.6514], [8.2165, 5.9717, 11.9801], [2.7473, -2.0886, 13.4794], [13.7405, 0.0, 8.6586], [11.9127, 1.995, 11.9895], [6.4339, -6.0321, 13.6016], [8.2443, -5.9893, 9.2168], [2.7474, 0.0, 11.4929], [4.5774, -1.9939, 9.2169], [6.4107, -3.9916, 11.3963], [4.6126, -4.0408, 14.0327], [4.5774, 1.9939, 9.2168], [6.4108, 0.0, 11.452], [2.7473, 0.0001, 14.899], [11.9112, -1.9896, 9.2076], [6.4107, 3.9916, 11.3963], [4.6126, 4.0409, 14.0327], [8.2372, -1.9896, 9.2076], [10.0741, -3.9806, 11.403], [8.2088, -3.9423, 14.0327], [8.2371, 1.9896, 9.2076], [10.0741, 0.0, 11.4151], [8.2325, 0.0001, 14.0532], [8.2443, 5.9893, 9.2169], [10.0741, 3.9807, 11.403], [8.2088, 3.9423, 14.0327], [11.9112, 1.9896, 9.2076], [13.7374, 0.0, 11.452], [11.9156, 0.0, 14.0533]]}}}, "across [001]": {"the hops in one period of r²SCAN's route, each in some orientation and sense": [2], "limiting hop": {"r²SCAN": 2, "PBEsol": 2, "RPBE": 2}, "migration barrier, eV": {"r²SCAN": 3.15, "PBEsol": 3.19, "RPBE": 2.97, "spread": "0.22 eV, or 7% of their mean size"}, "activation energy, with its formation, eV": {"r²SCAN": 3.77, "PBEsol": 3.9, "RPBE": 3.5, "spread": "0.41 eV, or 11% of their mean size"}, "rates": {"r²SCAN unstable mode, i THz": 3.5, "r²SCAN Vineyard prefactor from form 1, in the fixed cell, THz": 21.0, "log10 of the passages over one such saddle each way, per second, over the number of defects in the lowest form": {"100 °C": {"r²SCAN": -29.3, "PBEsol": -29.7, "RPBE": -26.8, "spread": 2.9}, "300 °C": {"r²SCAN": -14.4, "PBEsol": -14.7, "RPBE": -12.8, "spread": 1.9}, "400 °C": {"r²SCAN": -10.3, "PBEsol": -10.5, "RPBE": -8.9, "spread": 1.6}}}, "log10 of the defect's own diffusion coefficient at 300 °C, in cm²/s": {"r²SCAN": -29.2, "PBEsol": -29.5, "RPBE": -27.6}, "log10 of δD, in cm³/s": {"100 °C": {"r²SCAN": -59.9, "PBEsol": -61.8, "RPBE": -56.3, "spread": 5.5}, "300 °C": {"r²SCAN": -42.2, "PBEsol": -43.4, "RPBE": -39.8, "spread": 3.6}, "400 °C": {"r²SCAN": -37.3, "PBEsol": -38.3, "RPBE": -35.2, "spread": 3.1}}, "limiting saddle, in r²SCAN": {"moving atoms": [{"element": "Sc", "off the straight line": 0.86, "neighbours": {"Si": "2 at 2.46, 1 at 2.85"}, "Bader charge": 1.2, "moment": 0.57}], "structure": {"elements, in order": "Si8Sc8Si24Sc23", "positions": [[0.9158, 0.0, 7.0763], [4.5792, -3.9916, 7.0763], [4.5792, 0.0, 7.0763], [4.5792, 3.9916, 7.0763], [8.2426, -3.9916, 7.0763], [8.2426, 0.0, 7.0763], [8.2426, 3.9916, 7.0763], [11.9059, 0.0, 7.0763], [2.7475, 1.9958, 6.5], [6.4109, -1.9958, 6.5], [6.4109, 1.9958, 6.5], [6.4109, 5.9874, 6.5], [10.0742, -1.9958, 6.5], [10.0742, 1.9958, 6.5], [2.7475, -1.9958, 6.5], [6.4109, -5.9874, 6.5], [2.7479, 0.0039, 8.6622], [8.2426, -5.9874, 12.0404], [2.9294, 1.9958, 13.4769], [6.4105, -3.9955, 8.6622], [4.5791, -1.9958, 11.9823], [6.4101, -2.0583, 13.5991], [6.4141, -0.0075, 8.6475], [4.6591, 1.9958, 11.9091], [6.4271, 1.9958, 13.6117], [6.4141, 3.9991, 8.6475], [11.9059, -1.9958, 11.9823], [6.4101, 6.0499, 13.5991], [10.0746, -3.9955, 8.6622], [8.2425, -2.0355, 12.0435], [10.0749, -2.0583, 13.5991], [10.071, -0.0075, 8.6476], [8.2425, 1.9958, 11.9808], [10.058, 1.9958, 13.6117], [10.071, 3.9991, 8.6475], [8.2425, 6.0272, 12.0435], [2.7482, -1.9334, 13.5991], [13.7372, 0.0039, 8.6622], [11.8259, 1.9958, 11.9091], [6.2289, -5.9874, 13.4769], [8.2425, -5.9874, 9.2593], [2.7499, 0.0081, 11.4461], [4.5792, -1.9958, 9.2092], [6.4084, -3.9998, 11.4461], [4.5221, -3.9641, 14.0431], [4.5918, 1.9958, 9.1784], [6.4502, -0.0257, 11.4026], [4.6362, -0.0276, 14.0431], [11.9059, -1.9958, 9.2092], [6.4502, 4.0173, 11.4026], [4.6362, 4.0191, 14.0431], [8.2426, -2.0052, 9.2308], [10.0766, -3.9998, 11.4461], [8.2425, -5.9874, 14.8931], [8.2425, 1.9958, 9.2021], [10.0349, -0.0257, 11.4026], [8.2425, 0.0133, 14.0291], [8.2425, 5.9969, 9.2308], [10.0349, 4.0173, 11.4026], [8.2425, 3.9783, 14.029], [11.8933, 1.9958, 9.1784], [13.7351, 0.0081, 11.4461], [11.8489, -0.0275, 14.0431]]}}}}, "for reference, copper's vacancy on (111), calculated alike": {"migration barrier, eV": {"r²SCAN": 0.74, "PBEsol": 0.75, "RPBE": 0.63}, "activation energy, with its formation, eV": {"r²SCAN": 1.61, "PBEsol": 1.68, "RPBE": 1.35}}, "doubts": ["Some of these results are doubtful; see the notes after them."], "notes_on_the_results": {"doubts": ["The search found other magnetic states, lower by up to 0.03 eV in r²SCAN. Their energies are used, but their structures weren't relaxed again. r²SCAN tends to overstate metals' magnetism."]}, "run_times": ["r²SCAN relaxation of the crystal, and its stresses in each functional, in the DFT code (4 atoms): 109 s on 16 vCPUs (AMD EPYC).", "r²SCAN relaxation of the clean face in the DFT code (8 atoms): 9 s on 16 vCPUs (Intel Xeon).", "r²SCAN relaxation (64 atoms): 21 s on one H100.", "r²SCAN single point, with a search for lower electronic states, in the DFT code, 3 runs (63 to 64 atoms): 178 to 827 s each on 16 vCPUs (AMD EPYC, Intel Xeon 6975P-C).", "PBEsol single point, with a search for lower electronic states, in the DFT code, 3 runs (63 to 64 atoms): 151 to 283 s each on 16 vCPUs (Intel Xeon, Intel Xeon Platinum 8488C).", "RPBE single point, with a search for lower electronic states, in the DFT code, 4 runs (63 to 64 atoms): 139 to 223 s each on 16 vCPUs (Intel Xeon, Intel Xeon 6975P-C).", "r²SCAN vibrations in the DFT code (64 atoms): 255 s on 16 vCPUs (AMD EPYC).", "search for forms and paths on a learned potential (63 atoms): 208 s on 16 vCPUs (AMD EPYC).", "r²SCAN single points on proposed structures in the DFT code (63 atoms): 66 s on 16 vCPUs (AMD EPYC).", "r²SCAN relaxation (63 atoms): 62 s on 16 vCPUs (Intel Xeon).", "r²SCAN climbing-image elastic band in the DFT code, 2 runs (63 atoms): 534 to 708 s each on 16 vCPUs (AMD EPYC 9755, Intel Xeon).", "r²SCAN vibrations, for some of the atoms, in the DFT code, 6 runs (63 atoms): 35 to 48 s each on one H100.", "r²SCAN single point, with a search for lower electronic states, in the DFT code (63 atoms): 38 s on one H100.", "PBEsol single point, with a search for lower electronic states, in the DFT code (63 atoms): 18 s on one H100."]}